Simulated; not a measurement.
{"formula": "K3SmAs2S8", "space_group": "C2/c", "property": "the gap and the moments in a hybrid functional", "method": {"name": "a hybrid functional, starting from the crystal as relaxed in r²SCAN+rVV10", "program": "dft", "settings": {"hybrid": "r2SCANh"}, "run_in": "r²SCANh", "as_run": ["The DFT code calculated the crystal as relaxed in r²SCAN+rVV10, with no atom moved, in r²SCANh, which has 10% exact exchange at every range, with the rest of exchange and correlation from r²SCAN."], "in_general": "Bands and any moments are made self-consistent in the hybrid from the ground state's magnetic order, with atoms held and without spin–orbit coupling. The less a crystal screens, the more exact exchange it needs. In our tests against 125 nonmagnetic solids' measured gaps, HSE06 was mostly nearer where PBE0 gave under 5 eV, which averaged 0.5 too wide. PBE0 was nearer above. Beyond 6.5 eV both fell short. The DFT code gives the levels and the moments, and our own scripts find the band edges among them.", "caveats": ["The 4f electrons of Sm are held in the core, so these bands lack their levels, some of which may really lie inside a gap.", "Our PAW files hold the 4f electrons of Sm in the core, as those of a trivalent ion, so its 4f moments and levels are left out unless a method treats that shell by name."]}, "notes": ["The DFT code calculated the crystal as relaxed in r²SCAN+rVV10, with no atom moved, in r²SCANh, which has 10% exact exchange at every range, with the rest of exchange and correlation from r²SCAN.", "The 4f electrons of Sm are held in the core, so these bands lack their levels, some of which may really lie inside a gap."], "values": {"band_gap_by_r²SCANh_in_eV": 2.68}, "structure": {"cell": {"a": 10.365, "b": 18.595, "c": 8.753, "beta": 116.46}, "sites": [["K", "4a", 0, 0, 0], ["K", "4e", 0, 0.2362, 0.25], ["K", "4e", 0, 0.4957, 0.25], ["Sm", "4e", 0, 0.7435, 0.25], ["As", "8f", 0.219, 0.3785, 0.1047], ["S", "8f", 0.0118, 0.3576, 0.5161], ["S", "8f", 0.1833, 0.1755, 0.6488], ["S", "8f", 0.2005, 0.1714, 0.0618], ["S", "8f", 0.2456, 0.0085, 0.872]], "relaxed_in": "r²SCAN+rVV10", "starting_structure": "a measured one from the Crystallography Open Database"}, "notes_on_the_results": {"notes": ["Band gap (r²SCANh): 2.68 eV, indirect, from the zone-boundary point k = (0, 1, 0) to Γ. The least direct gap is 2.82 eV, at the zone-boundary point k = (0, 1, 0). r²SCAN+rVV10's own gap is 2.00 eV, and its least direct gap is 2.13 eV. Here k is in the reciprocal axes of the conventional cell."]}, "run_times": {"this_calculation": ["r²SCANh single point with band energies (28 atoms, 12 k-points, bands at 3 k-points): 2.2 min on 32 vCPUs (AMD EPYC)."]}}